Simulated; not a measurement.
{"material": "amorphous Ga₅₃In₂₆Zn₂₁ oxide", "family": "amorphous oxide semiconductors", "design": {"base": "Ga", "second": "Zn", "second_percent": 21, "third": "In", "third_percent": 26, "fourth": null, "fourth_percent": 0}, "nominal_atomic_percent": {"Ga": 22.13, "In": 10.86, "O": 58.25, "Zn": 8.77}, "method": "One cell of this glass, which learned potentials quenched from the melt and DFT then relaxed. One cell's values scatter about the glass's. Springs kept the hot anions from pairing. So fast a quench leaves more disorder than a real glass has, and the composition may really crystallise or unmix. VASP then calculated the cells in r²SCAN+rVV10 at one k-point, without spin. A cell counts as relaxed if no force is over 0.15 eV/Å. A learned potential proposes how the ions follow a strain or a field, and directions in which it slides are pinned. That can leave one cell's modulus a fifth too high. The moduli are Voigt's averages, an upper bound. Neighbours are counted within 1.32 times the cation's usual distance to its three nearest anions, and their means are over the cations. The mean bond length averages each kind of bond's median. The formation energy is from the elements' crystals and molecules, whose runs had their own cutoff and k-meshes, with no correction. The electrons' responses are plain r²SCAN's. ε∞ is from our DFT code, by perturbation theory on a 3×3×3 mesh, with the cells as VASP had relaxed them. The ions' part of κ is VASP's, with Born charges from a finite field at one k-point. The spectrum is VASP's, of independent electrons on a 3×3×3 mesh, with the empty bands raised by HSE06's shift. Tauc's line is fitted where α is 30,000 to 200,000 per cm, and no gap is given where it ends well below the cells' lowest transitions. The index is at 633 nm, from our DFT code's ε∞, with that spectrum's dispersion.", "check_against_measurements": {"summary": "Against measurements on dense films and bulk glasses of oxides and oxynitrides, this method's mean error, and its root-mean-square error in a change, were: density 1% low and 5% (45 cases); Young's modulus 18% low and 21% (29 cases); index 1% high and 3% (34 cases); dielectric constant κ 3% low and 37% (76 cases); Tauc gap 13% low and 23% (31 cases, and 1 with no value). Over amorphous materials of all sorts, they were 1% high and 2% for 50 bond lengths, and 1% high and 13% for 53 coordination numbers. No formation energy or thermal conductivity was compared. Those cases had ε∞ from VASP's finite field at one k-point, so the index and κ with our DFT code's ε∞ haven't been compared with measurements.", "properties": {"density": {"bar": "met", "least_change_taken_as_resolved": "12%"}, "Young's modulus": {"bar": "missed, with an error in a change of 21% (23% among films), against a bar of 11% and 64% for predicting no change", "least_change_taken_as_resolved": "26%"}, "refractive index": {"bar": "missed, with an error in a change of 4.1% among films, against a bar of 3.5% and 19% for predicting no change", "least_change_taken_as_resolved": "7%"}, "dielectric constant κ": {"bar": "missed, with an error in a change of 37% (45% among films), against a bar of 15% and 90% for predicting no change", "least_change_taken_as_resolved": "57%"}, "mean bond length": {"bar": "missed, with an error in a change of 2.7% among films, against a bar of 2% and 22% for predicting no change", "least_change_taken_as_resolved": "4%"}, "mean coordination number": {"bar": "missed, with an error in a change of 13% (15% among films), against a bar of 10% and 69% for predicting no change", "least_change_taken_as_resolved": "17%"}}}, "atoms_in_the_cell": {"Ga": 23, "In": 11, "O": 60, "Zn": 9}, "density_g_per_cm3": 6.013, "youngs_modulus_gpa": 110.28, "mean_coordination": 4.977, "mean_bond_length_angstrom": 2.01, "formation_energy_ev_per_atom": -1.872, "static_dielectric_constant": 15.384, "refractive_index": 2.066, "bulk_modulus_gpa": 113.616, "shear_modulus_gpa": 41.204, "electronic_dielectric_constant": 4.089, "hse06_gap_between_levels_at_gamma_ev": 2.692, "failures": [], "structure_from_the_learned_potential": {"cubic_cell_side_angstrom": 10.704, "positions_angstrom": {"Ga": [[7.424, 7.954, 10.261], [3.551, 8.881, 6.159], [8.051, 9.482, 7.185], [6.571, 0.314, 9.952], [9.791, 1.907, 0.253], [4.735, 5.662, 0.288], [1.472, 1.955, 8.498], [2.588, 7.749, 9.837], [6.828, 3.132, 10.537], [3.584, 10.51, 8.815], [5.39, 8.2, 8.368], [1.94, 8.565, 2.26], [8.571, 1.471, 4.634], [6.067, 1.849, 2.94], [4.258, 4.438, 2.971], [4.321, 5.926, 6.283], [9.737, 8.947, 4.455], [1.246, 5.77, 3.734], [4.01, 10.601, 3.329], [1.469, 0.121, 5.616], [6.531, 3.927, 5.562], [0.164, 3.134, 5.541], [0.93, 7.158, 6.272]], "In": [[8.99, 6.186, 5.445], [0.776, 1.244, 2.867], [9.626, 7.012, 1.937], [8.552, 3.858, 2.657], [2.21, 4.823, 8.283], [1.567, 4.41, 0.68], [3.493, 1.956, 0.541], [6.875, 9.563, 4.027], [3.226, 3.144, 5.388], [5.705, 0.702, 6.468], [8.696, 1.677, 8.059]], "O": [[1.291, 3.278, 7.08], [2.405, 6.231, 6.768], [1.563, 1.917, 4.829], [9.506, 10.254, 7.952], [9.372, 2.264, 6.185], [0.009, 7.37, 4.587], [2.296, 0.43, 10.005], [0.859, 8.403, 9.524], [0.543, 5.619, 2.035], [8.607, 8.756, 2.96], [5.273, 6.434, 7.784], [5.796, 4.601, 9.91], [7.319, 9.612, 0.382], [3.979, 1.157, 7.64], [10.308, 0.419, 1.158], [7.981, 3.669, 8.979], [6.201, 2.694, 6.88], [10.627, 10.53, 4.53], [4.768, 0.833, 1.817], [3.405, 8.623, 8.387], [7.315, 8.224, 8.421], [1.585, 8.879, 6.372], [7.071, 0.332, 8.144], [3.908, 4.137, 7.106], [4.481, 2.727, 3.676], [5.086, 9.896, 9.757], [0.092, 4.916, 5.043], [8.555, 5.814, 3.304], [10.449, 2.168, 9.242], [0.531, 5.225, 9.627], [3.183, 10.356, 5.066], [3.042, 8.529, 0.731], [5.423, 1.924, 10.022], [7.312, 2.907, 4.241], [5.15, 4.945, 4.882], [4.996, 5.948, 2.152], [2.395, 7.272, 3.41], [2.632, 4.585, 3.947], [2.587, 3.09, 9.498], [10.153, 6.844, 7.293], [5.263, 9.371, 6.844], [9.598, 3.631, 0.826], [4.32, 7.486, 5.293], [5.505, 0.49, 4.357], [2.266, 10.401, 2.582], [3.666, 4.069, 1.142], [5.641, 7.382, 10.461], [5.12, 9.007, 2.861], [6.745, 3.209, 1.7], [1.521, 2.405, 1.323], [7.73, 0.681, 2.991], [3.059, 5.991, 10.033], [8.874, 6.916, 10.649], [7.61, 5.114, 6.462], [9.905, 2.47, 3.636], [7.74, 0.071, 5.649], [1.421, 0.473, 7.43], [0.262, 8.59, 1.576], [8.316, 8.341, 5.59], [8.007, 1.503, 10.455]], "Zn": [[8.619, 10.278, 1.642], [4.386, 7.241, 3.412], [9.615, 4.292, 9.604], [4.786, 2.866, 8.364], [10.24, 6.96, 9.216], [0.526, 9.552, 7.991], [4.986, 9.002, 0.868], [6.733, 5.165, 8.231], [0.924, 9.951, 0.194]]}}, "structure_relaxed_by_dft": {"cubic_cell_side_angstrom": 10.683, "positions_angstrom": {"Ga": [[7.399, 7.91, 10.253], [3.547, 8.865, 6.16], [8.024, 9.462, 7.172], [6.555, 0.307, 9.94], [9.788, 1.91, 0.266], [4.715, 5.639, 0.282], [1.476, 1.949, 8.494], [2.584, 7.746, 9.8], [6.815, 3.12, 10.516], [3.563, 10.507, 8.771], [5.389, 8.19, 8.348], [1.936, 8.544, 2.254], [8.583, 1.446, 4.623], [6.07, 1.837, 2.943], [4.261, 4.432, 2.988], [4.316, 5.911, 6.258], [9.707, 8.935, 4.435], [1.248, 5.756, 3.739], [4.003, 10.58, 3.324], [1.455, 0.112, 5.603], [6.525, 3.917, 5.55], [0.164, 3.136, 5.533], [0.916, 7.147, 6.251]], "In": [[8.96, 6.184, 5.44], [0.776, 1.251, 2.862], [9.596, 6.989, 1.945], [8.535, 3.854, 2.661], [2.209, 4.82, 8.26], [1.556, 4.412, 0.685], [3.488, 1.957, 0.55], [6.853, 9.523, 4.033], [3.22, 3.086, 5.4], [5.7, 0.719, 6.452], [8.669, 1.679, 8.045]], "O": [[1.306, 3.271, 7.065], [2.399, 6.236, 6.756], [1.554, 1.908, 4.818], [9.487, 10.244, 7.937], [9.366, 2.248, 6.184], [0.011, 7.361, 4.551], [2.287, 0.448, 9.984], [0.851, 8.395, 9.505], [0.527, 5.6, 2.042], [8.573, 8.724, 2.943], [5.273, 6.429, 7.758], [5.738, 4.555, 9.86], [7.277, 9.574, 0.395], [3.969, 1.189, 7.599], [10.295, 0.409, 1.166], [7.963, 3.669, 8.967], [6.204, 2.7, 6.892], [10.565, 10.541, 4.519], [4.767, 0.823, 1.808], [3.378, 8.619, 8.318], [7.322, 8.193, 8.414], [1.56, 8.876, 6.318], [7.051, 0.331, 8.132], [3.91, 4.139, 7.071], [4.475, 2.705, 3.685], [5.065, 9.855, 9.703], [0.08, 4.921, 5.05], [8.517, 5.803, 3.313], [10.429, 2.186, 9.223], [0.535, 5.224, 9.605], [3.189, 10.355, 5.066], [3.038, 8.53, 0.719], [5.404, 1.897, 10.021], [7.306, 2.881, 4.238], [5.177, 4.966, 4.837], [5.022, 5.932, 2.138], [2.409, 7.242, 3.391], [2.633, 4.565, 3.98], [2.616, 3.093, 9.474], [10.112, 6.851, 7.278], [5.291, 9.356, 6.812], [9.574, 3.642, 0.831], [4.315, 7.48, 5.275], [5.505, 0.482, 4.352], [2.246, 10.385, 2.585], [3.647, 4.065, 1.161], [5.611, 7.353, 10.431], [5.104, 8.989, 2.854], [6.727, 3.213, 1.701], [1.501, 2.399, 1.301], [7.722, 0.664, 2.984], [3.048, 5.984, 10.003], [8.848, 6.863, 10.64], [7.607, 5.097, 6.459], [9.897, 2.483, 3.626], [7.729, 0.068, 5.644], [1.441, 0.461, 7.425], [0.252, 8.556, 1.571], [8.281, 8.314, 5.575], [7.998, 1.488, 10.45]], "Zn": [[8.605, 10.246, 1.627], [4.403, 7.213, 3.399], [9.605, 4.281, 9.585], [4.762, 2.894, 8.379], [10.204, 6.953, 9.202], [0.519, 9.523, 7.964], [4.989, 9.0, 0.864], [6.724, 5.159, 8.215], [0.932, 9.936, 0.199]]}}, "run_times": ["r²SCAN response to a field in our DFT code, 4 runs (98 to 103 atoms): 26 to 32 s each on one H100."]}